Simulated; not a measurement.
{"formula": "Mn3Rh2Te8", "space_group": "C2/m", "property": "relaxed structure and formation energy", "method": {"name": "r²SCAN+rVV10", "program": "dft"}, "notes": ["A learned potential took the relaxation's first steps, and DFT finished it. No distortion of lower symmetry was looked for, except any that an order of spins or orbitals brings, so the crystal may be unstable against one.", "The values with spin–orbit coupling rest on a further run, with no atom moved and the spins started along c. All the others leave it out.", "The hull is built from a list of measured and predicted phases of these elements, in the same method. Most of those were relaxed by a learned potential and then loosely by DFT, which in a few left the potential's cell as it was.", "In our tests the cohesive energies of 22 transition metals missed by 0.4 eV per atom on average, and a compound carries its elements' errors in proportion.", "The states at the Fermi level are averaged over about 0.1 eV.", "A label such as Mn1 counts that element's sites, in the structure's order.", "The formation energy is relative to antiferromagnetic δ-Mn (lower in r²SCAN+rVV10 than its usual form), fcc Rh and trigonal Te.", "Our list of phases has no other structure of this formula, so none was compared.", "r²SCAN+rVV10 can give a metal moments that are too large, or that the real one lacks, and can choose the wrong order."], "values": {"formation_energy_eV_per_atom": -0.375, "energy_above_hull_meV_per_atom": 116, "cohesive_energy_eV_per_atom": 3.61, "band_gap_eV": 0.0, "states_at_fermi_level_per_eV_per_atom": 0.33, "unenhanced_sommerfeld_coefficient_mJ_per_K2_per_mol_of_atoms": 0.78, "density_g_per_cm3": 6.89, "volume_Å3_per_atom": 25.79, "magnetic_order": "ferromagnetic", "kind_of_order_is_decided_in_this_method": true, "net_moment_μB_per_formula_unit": 11.09, "formation_energy_with_spin_orbit_eV_per_atom": -0.374, "band_gap_with_spin_orbit_eV": 0.0, "states_at_fermi_level_with_spin_orbit_per_eV_per_atom": 0.32, "dimensions_of_bonding": 3, "is_polar": false, "nearest_neighbours_Å": {"Rh–Te": 2.65, "Mn–Te": 2.72}, "neighbours": {"Mn1": "6 Te at 2.83 Å [MnTe₆ octahedron, angles 85 to 95°]", "Mn2": "6 Te (2 at 2.72, 2 at 2.73 and 2 at 2.74 Å) [MnTe₆ octahedron, angles 84 to 95°]", "Rh": "6 Te at 2.65 to 2.69 Å [RhTe₆ octahedron, angles 85 to 98°]", "Te1": "1 Rh at 2.69 Å and 3 Mn (2 at 2.74 and 1 at 2.83 Å)", "Te2": "1 Rh at 2.67 Å and 2 Mn at 2.72 Å", "Te3": "2 Rh at 2.65 and 2.68 Å and 2 Mn at 2.73 and 2.83 Å"}, "shortest_distances_of_other_pairs_Å": {"Mn–Mn": 3.86, "Mn–Rh": 3.86, "Rh–Rh": 3.92}, "lowest_mixture_of_other_formulas": [{"formula": "MnTe", "space_group": "P4/nmm", "share_of_atoms": 0.462, "formation_energy_eV_per_atom": -0.568, "structure_is_from": "our own calculations"}, {"formula": "Rh3Te8", "space_group": "R-3", "share_of_atoms": 0.423, "formation_energy_eV_per_atom": -0.411, "structure_is_from": "the Materials Project"}, {"formula": "RhTe2", "space_group": "C2/m", "share_of_atoms": 0.115, "formation_energy_eV_per_atom": -0.479, "structure_is_by_analogy": true}], "energy_above_that_mixture_meV_per_atom": 116}, "structure": {"cell": {"a": 13.546, "b": 7.829, "c": 6.697, "beta": 109.27}, "sites": [["Mn", "2a", 0, 0, 0], ["Mn", "4h", 0, 0.2535, 0.5], ["Rh", "4i", 0.2534, 0, 0.5035], ["Te", "4i", 0.1242, 0, 0.7337], ["Te", "4i", 0.3749, 0, 0.2598], ["Te", "8j", 0.133, 0.2426, 0.2705]], "relaxed_in": "r²SCAN+rVV10", "before_relaxation": {"source": "a calculated one from the Alexandria database", "space_group": "C2/m", "cell": {"a": 13.738, "b": 7.826, "c": 6.798, "beta": 109.21}, "sites": [["Mn", "2a", 0, 0, 0], ["Mn", "4h", 0, 0.2544, 0.5], ["Rh", "4i", 0.2531, 0, 0.5134], ["Te", "4i", 0.1192, 0, 0.729], ["Te", "4i", 0.3756, 0, 0.2732], ["Te", "8j", 0.1298, 0.2388, 0.2776]]}}, "notes_on_the_results": {"notes": ["Through its 6 Te, Mn1 shares edges with 4 Mn and 2 Rh, and corners with 6 Rh. Through its 6 Te, Mn2 shares edges with 4 Mn and 4 Rh. Through its 6 Te, Rh shares edges with 5 Mn and 2 Rh, and corners with 3 Mn.", "The MnTe in the mixture lies 12 meV per atom below its usual form, which is in space group P6_3/mmc (COD 1537607).", "The RhTe₂ in the mixture lies 24 meV per atom below a measured form, which is in space group Pa-3 (COD 4124648)."], "on_the_method": {"known_error": "On compounds with a large volume per atom in our tests, it missed measured formation enthalpies by 0.06 eV per atom and volumes by 1.7% on average. Its competing phases and elements may have used any of our builds. Put on one zero, their energies agreed within 0.13 meV per atom in nine of ten, but about one magnetic run in fifty ended in another state."}}, "run_times": {"relaxation_and_ground_state": ["The learned potential PET-OMat, first guess at the structure, which DFT may not use (13 atoms): 7 s on 4 vCPUs (AMD EPYC).", "r²SCAN+rVV10 single point (13 atoms, 30 k-points, spin-polarised): 27 s on 4 vCPUs (Intel Xeon).", "r²SCAN+rVV10 single point, 21 runs (spin-polarised): from 8 s (13 atoms, 144 k-points, light settings) to 2.4 min (52 atoms, 80 k-points) on 16 vCPUs, summing to 18 min.", "r²SCAN+rVV10 relaxation, 3 runs (spin-polarised): from 71 s (13 atoms, 135 k-points, 8 steps) to 7.0 min (52 atoms, 36 k-points, 7 steps) on 16 vCPUs (Intel Xeon), summing to 11 min.", "r²SCAN+rVV10 single point with band energies (13 atoms, 320 k-points, bands at 220 k-points, spin-polarised): 76 s on 16 vCPUs (AMD EPYC).", "r²SCAN+rVV10 single point with density of states (13 atoms, 60 k-points, 480-point k-mesh for the density of states, spin-polarised): 34 s on 16 vCPUs (Intel Xeon).", "r²SCAN+rVV10+SOC single point with density of states (13 atoms, 60 k-points, 480-point k-mesh for the density of states): 2.9 min on 16 vCPUs (Intel Xeon).", "Together these used 8.8 vCPU-hours."]}}